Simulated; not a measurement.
{"formula": "CrTi3Te8", "space_group": "R-3m", "property": "magnetic ground state among collinear orders", "method": {"name": "r²SCAN+rVV10", "program": "dft", "known_error": "On metals of V to Ni other than oxides and halides in our tests, it told rightly whether a magnet has a net moment or is an antiferromagnet in 82 of 96, made strong magnets' net moments 14% too large on average, and gave moments to 13 of 22 that have no magnetic order. Its competing phases and elements may have used any of our builds. Put on one zero, their energies agreed within 0.13 meV per atom in nine of ten, but about one magnetic run in fifty ended in another state."}, "notes": ["The moments are spins alone, and a site's is that within a sphere whose radius is about 0.4 of its atom's shortest bond.", "A label such as Te2 counts that element's sites, in the structure's order.", "The values with spin–orbit coupling rest on a further run, with no atom moved and the spins started along c. All the others leave it out.", "Plain r²SCAN's moments in the antiferromagnetic metals that we tested were about right where the measured ones are large, but 1 to 2 μB too high where those are about 2 μB or less. Plain r²SCAN also gives moments, small or large, to many metals that have no magnetic order."], "caution": "Some of these results are doubtful; see the notes after them.", "structure": {"cell": {"a": 7.513, "c": 20.558}, "sites": [["Cr", "3a", 0, 0, 0], ["Ti", "9e", 0.5, 0, 0], ["Te", "6c", 0, 0, 0.25], ["Te", "18h", 0.1649, 0.8351, 0.0824]], "relaxed_in": "r²SCAN+rVV10", "starting_structure": "a calculated one from the Alexandria database"}, "values": {"magnetic_order": "antiferromagnetic", "kind_of_order_is_decided_in_this_method": true, "net_moment_μB_per_formula_unit": 0.0, "site_moments_μB": {"Cr": [2.99, -2.99], "Te2": [0.04, -0.04]}, "with_spin_orbit": {"sizes_of_spin_moments_μB": {"Cr": 3.0}}, "without_it_on_the_same_k_points": {"sizes_of_spin_moments_μB": {"Cr": 2.99}}, "list_of_orders": [{"order": "the ground state's order (spins opposed in 2/3 of the Cr–Cr pairs at 7.52 Å and 2/3 at 8.11 Å)", "energy_meV_per_magnetic_atom": -11.1}, {"order": "spins opposed in 2/3 of the Cr–Cr pairs at 7.52 Å and 1/3 at 8.11 Å", "energy_meV_per_magnetic_atom": -10.4}, {"order": "spins opposed in none of the Cr–Cr pairs at 7.52 Å and all at 8.11 Å", "energy_meV_per_magnetic_atom": -3.7}, {"order": "parallel spins", "energy_meV_per_magnetic_atom": 0}]}, "ground_state": {"method": "r²SCAN+rVV10", "program": "dft", "energy_above_hull_meV_per_atom": 13}, "notes_on_the_results": {"notes": ["By their coarse meshes of k-points, the list's energies can be several meV off.", "Spins are opposed in 2/3 of the Cr–Cr pairs at 7.51 Å and in 2/3 at 8.11 Å. The spins form alternating (012) layers, 5.5 Å apart. With its spins parallel, the net moment is 2.85 μB per formula unit, which counts the spin outside the spheres too.", "This is the lowest state found from seven collinear starts. The list's distances and energies, per Cr, are from rougher runs with fewer k-points, on the structure relaxed from parallel spins. With the two compared states relaxed and with the full k-points, this state lies 6.1 meV per Cr below parallel spins. The list leaves out the state without moments, which lies at +1754."]}}